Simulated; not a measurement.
{"formula": "AuTeCl7", "space_group": "P-1", "property": "band gap under pressure", "method": {"name": "r²SCAN+rVV10, from cells of slightly less and more volume with the shape and atoms relaxed, at 0 K", "program": "dft", "known_error": "In our tests of r²SCAN on nine mostly stiff crystals without moments, the gap's dE/d ln V was on average 1.0 eV from the measured one and its dE/dP 7 meV per GPa, though a soft crystal's error per GPa can be many times that."}, "notes": ["Its molecules, chains or layers are only weakly bound to one another, so the modulus, and any slope per GPa, is rough.", "The slopes leave out spin–orbit coupling, which can change them."], "caution": "Some of these results are doubtful; see the notes after them.", "values": {"gap_slope_with_pressure_meV_per_GPa": 9.2, "gap_slope_with_log_volume_eV": -0.09, "least_direct_gap_slope_with_log_volume_eV": 0.03, "hydrostatic_bulk_modulus_GPa": 10.0}, "structure": {"cell": {"a": 7.486, "b": 7.194, "c": 9.544, "alpha": 76.7, "beta": 89.74, "gamma": 89.27}, "sites": [["Au", "2i", 0.0692, 0.265, 0.4681], ["Te", "2i", 0.3165, 0.7176, 0.2284], ["Cl", "2i", 0.0469, 0.155, 0.7138], ["Cl", "2i", 0.0905, 0.3806, 0.2233], ["Cl", "2i", 0.1921, 0.798, 0.9988], ["Cl", "2i", 0.2296, 0.7902, 0.5516], ["Cl", "2i", 0.3681, 0.3236, 0.4838], ["Cl", "2i", 0.424, 0.4098, 0.8514], ["Cl", "2i", 0.4314, 0.0216, 0.2085]], "relaxed_in": "r²SCAN+rVV10", "starting_structure": "a measured one from the Crystallography Open Database"}, "ground_state": {"method": "r²SCAN+rVV10", "program": "dft", "energy_above_hull_meV_per_atom": 0, "band_gap_eV": 1.65, "band_gap_with_spin_orbit_eV": 1.66, "magnetic_order": "none"}, "notes_on_the_results": {"notes": ["With 2% less and more volume (steps of 0.02 in ln V), and the shape and atoms relaxed, the pressure changes by +0.21 and −0.18 GPa, which is a bulk modulus of 10.0 GPa. Each 1% of volume changes a by 0.12%, b by 0.17% and c by 0.77%, and the angles too.", "The r²SCAN+rVV10 gap changes by +1 meV when squeezed and by −3 meV when stretched, so dE/d ln V is −0.09 eV and dE/dP is 9.2 meV per GPa. The two sides differ, so that slope is rough.", "The least direct gap changes by −2 meV when squeezed and by −1 meV when stretched, so its dE/d ln V is 0.03 eV and its dE/dP is −3.0 meV per GPa. The two sides differ, so that slope is rough.", "A slope of under 1 eV in the volume is within the method's error, so even its sign is unsure.", "The remaining notes are on the crystal's structure and ground state.", "The crystal's relaxation moved far from the starting structure.", "Its cell's b ends 7% shorter than in the measured structure from which it began. The calculation leaves out thermal and zero-point expansion.", "In our tests on crystals of molecules, so narrow a gap in r²SCAN+rVV10 was typically 25 to 40% narrower than HSE06's."]}, "run_times": {"this_property": ["r²SCAN+rVV10 relaxation in a fixed cell, 11 runs (18 atoms, 90 k-points): from 15 s (4 steps) to 95 s (6 steps) on 16 vCPUs, summing to 10 min.", "r²SCAN+rVV10 single point with band energies, 3 runs (18 atoms, 24 k-points): from 14 s to 19 s (both of those: bands at 40 k-points) on 16 vCPUs (Intel Xeon), summing to 48 s.", "Together these used 3.0 vCPU-hours."]}}